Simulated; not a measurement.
{"formula": "K2EuMgSb2", "space_group": "Pmc2_1", "property": "electric field gradients and quadrupole couplings", "method": {"name": "r²SCAN+rVV10", "program": "dft", "known_error": "In our tests on 74 crystals, none a known magnet or with a U, 83 quadrupole couplings lay typically 10% from the measured ones, but small ones can be far off, and in four salts with nearly degenerate d orbitals Fe's Mössbauer splittings were mostly 1.6 to 3 times too large."}, "notes": ["The gradients are for atoms at rest. Vzz is the tensor's principal value of largest size. A coupling is the size of eQVzz/h, for the isotope's tabulated quadrupole moment Q (Stone, IAEA, INDC(NDS)-0833, 2021). A site's number counts its element's sites in the structure's order.", "Spin–orbit coupling is left out, which can move the gradients at and beside Eu and Sb. In our tests it moved some heavy elements' by next to nothing, and Bi's in Bi₂Se₃ by over half.", "We haven't compared a gradient at Eu with measurement, so the known error doesn't cover it.", "The gradients are those of the magnetic state, whose order, uneven filling of the orbitals or slight distortion can give a site a gradient or an asymmetry that the structure's symmetry forbids. Where it makes a site's atoms differ, the largest is given. An NQR line leaves out the hyperfine field of that order, which would split it.", "The remaining notes are on the crystal's structure and ground state.", "r²SCAN can make the volume of a compound of divalent Eu 5% too small.", "r²SCAN puts europium's filled 4f states too high, so the real gap may be much wider than r²SCAN's.", "The ground state's two gaps alone don't show whether spin–orbit coupling has inverted the bands.", "r²SCAN+rVV10 can choose the wrong magnetic order, or give one to a crystal that really has none."], "caution": "Some of these results are doubtful; see the notes after them.", "values": {"sites": {"K1": {"Vzz_1e21_V_per_m2": -1.96, "asymmetry": 0.5, "isotope": "39K", "quadrupole_coupling_size_MHz": 2.86, "highest_NQR_line_MHz": 1.49}, "K2": {"Vzz_1e21_V_per_m2": 1.8, "asymmetry": 0.44, "isotope": "39K", "quadrupole_coupling_size_MHz": 2.62, "highest_NQR_line_MHz": 1.35}, "Eu": {"Vzz_1e21_V_per_m2": 5.34, "asymmetry": 0.12, "isotope": "151Eu", "quadrupole_coupling_size_MHz": 116, "highest_NQR_line_MHz": 34.9}, "Mg": {"Vzz_1e21_V_per_m2": -0.72, "asymmetry": 0.82, "isotope": "25Mg", "quadrupole_coupling_size_MHz": 3.45, "highest_NQR_line_MHz": 0.94}, "Sb1": {"Vzz_1e21_V_per_m2": -10.1, "asymmetry": 0.49, "Vzz_axis": "at 88° to its shortest bond (to Mg)", "isotope": "121Sb", "quadrupole_coupling_size_MHz": 133, "highest_NQR_line_MHz": 38.1}, "Sb2": {"Vzz_1e21_V_per_m2": 10.6, "asymmetry": 0.92, "Vzz_axis": "at 27° to its shortest bond (to Mg)", "isotope": "121Sb", "quadrupole_coupling_size_MHz": 139, "highest_NQR_line_MHz": 37.4}}}, "structure": {"cell": {"a": 4.954, "b": 9.786, "c": 8.032}, "sites": [["K", "2a", 0, 0.1594, 0], ["K", "2b", 0.5, 0.0756, 0.304], ["Eu", "2a", 0, 0.4559, 0.3312], ["Mg", "2b", 0.5, 0.3263, 0.6747], ["Sb", "2a", 0, 0.1919, 0.581], ["Sb", "2b", 0.5, 0.3925, 0.0441]], "relaxed_in": "r²SCAN+rVV10", "starting_structure": "a calculated one, made by putting other elements into a structure from the Materials Project or the Crystallography Open Database and relaxing it with the learned potential PET-OMat"}, "ground_state": {"method": "r²SCAN+rVV10", "program": "dft", "energy_above_hull_meV_per_atom": 1, "magnetic_order": "ferromagnetic", "kind_of_order_is_decided_in_this_method": false}, "notes_on_the_results": {"notes": ["By Löwdin's projections, Sb1's p orbital along the axis of Vzz holds 1.60 electrons, and the two across it 1.54 each on average; Sb2's p orbital along the axis of Vzz holds 1.46 electrons, and the two across it 1.48 each on average. These counts move charge from anions to cations, so they compare only between sites with like neighbours, and to about 0.03 electron. In our tests an imbalance of under 0.2 electron followed the gradient poorly.", "Where the asymmetry is near 1, Vzz's sign and axis say little.", "The remaining notes are on the crystal's structure and ground state.", "The magnetic order is undecided, since the lowest states are too close to rank with confidence."]}, "run_times": {"this_property": ["r²SCAN+rVV10 single point with electric field gradients (12 atoms, 96 k-points, spin-polarised): 1.8 min on 16 vCPUs (Intel Xeon).", "r²SCAN+rVV10 single point (12 atoms, 96 k-points, spin-polarised): 2.0 min on 16 vCPUs (Intel Xeon).", "Together these used 61 vCPU-minutes."]}}